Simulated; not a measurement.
{"formula": "V2F7", "space_group": "C2/c", "property": "surface energy and band edges", "of": {"face": "(0 0 1)", "terminations": ["F, with F at 0.34 Å and 2 F at 1.21 Å beneath it as cut", "F, with 2 F at 0.86 Å beneath it as cut"]}, "method": {"name": "r²SCAN+U (U = 1 eV on V) on a slab", "program": "dft"}, "notes": ["The cut breaks 7.1 V–F (1.92 to 1.94 Å) bonds per nm², for the two new faces together.", "The slab's two sides differ, so its energy and stress are their means, and any pair of numbers is in the order of the terminations.", "In the slab's middle, the orbitals that have a U started from the crystal's own filling. Near its faces they went on from a thinner slab's, which had started from that too. The free atoms were slightly shaken. The outer ions' other fillings weren't searched, and one may lie lower.", "The slab is bare and stoichiometric. A learned potential (PET-OMat) chose its cut and starting positions, from which r²SCAN+U relaxed it, with its middle held.", "The remaining notes are on the crystal's structure and ground state.", "In our tests on five chlorides and bromides, the gap in r²SCAN with a U was up to 1.5 eV too narrow. We have tested no fluoride, whose gap may be several eV too narrow.", "r²SCAN+U can choose the wrong magnetic order, or give one to a crystal that really has none.", "With a U, an order of the d orbitals can distort a crystal far more than it really does."], "caution": "Some of these results are doubtful; see the notes after them.", "structure": {"cell": {"a": 12.975, "b": 6.544, "c": 7.307, "beta": 123.98}, "sites": [["V", "4a", 0, 0, 0], ["V", "4c", 0.25, 0.25, 0], ["F", "4e", 0, 0.0992, 0.25], ["F", "8f", 0.1229, 0.2018, 0.0545], ["F", "8f", 0.1312, 0.1923, 0.6933], ["F", "8f", 0.2098, 0.4932, 0.4532]], "relaxed_in": "r²SCAN+U (U = 1 eV on V)", "starting_structure": "a calculated one from the Materials Project", "slab": {"atoms": 54, "thickness_A": 18.2, "surface_cell": {"a": 6.54, "b": 7.27, "gamma": 116.8}}}, "values": {"mean_surface_energy_J_per_m2": null, "ionisation_energy_eV": null, "electron_affinity_eV": null}, "ground_state": {"method": "r²SCAN+U", "program": "dft", "energy_above_hull_meV_per_atom": 7, "magnetic_order": "antiferromagnetic"}, "notes_on_the_results": {"notes": ["Those differ slightly, which adds to the error of any difference between the runs, and can by itself fail a check.", "The slab, or the cell that it's set against, may not have kept the crystal's state of spins and orbitals, since the slab has under a quarter of that cell's gap. So its figures are unreliable, and none is given as a value.", "The remaining notes are on the crystal's structure and ground state.", "The crystal's relaxation began in space group Imma with 18 atoms in the primitive cell, and didn't keep that symmetry."], "on_the_method": {"known_error": "None applies, since it gives no value."}}, "run_times": {"this_property": ["The learned potential PET-OMat, first guess at the structure, which DFT may not use (18 atoms): 7 s on 4 vCPUs (AMD EPYC).", "The learned potential PET-OMat, screening and relaxations of candidate slabs, 4 runs: from 2.8 min (at most 96 atoms, 1 face) to 9.5 min (at most 96 atoms, 12 faces) on 16 vCPUs, summing to 19 min.", "r²SCAN+U single point, 29 runs (spin-polarised): from 6 s (18 atoms, 45 k-points) to 39 min (54 atoms, 64 k-points, cell with vacuum) on 16 vCPUs, summing to 2.7 h.", "r²SCAN+U relaxation in a fixed cell, 18 runs (spin-polarised): from 17 s (18 atoms, 48 k-points, 5 steps) to 16 min (72 atoms, 6 k-points, cell with vacuum, 14 steps) on 16 vCPUs, summing to 77 min.", "r²SCAN+U single point with band energies (54 atoms, 16 k-points, bands at 20 k-points, spin-polarised, cell with vacuum): 4.0 min on 16 vCPUs (Intel Xeon).", "r²SCAN+U single point with band energies (18 atoms, 30 k-points, bands at 1 k-point, spin-polarised): 26 s on 4 vCPUs (Intel Xeon).", "r²SCAN+U relaxation in a fixed cell (36 atoms, 9 k-points, spin-polarised, cell with vacuum, 15 steps): 35 min on 16 vCPUs (Intel Xeon).", "HSE06 single point with band energies (18 atoms, 30 k-points, bands at 3 k-points, spin-polarised): 55 s on 16 vCPUs (AMD EPYC).", "HSE06 single point (36 atoms, 12 k-points, spin-polarised, cell with vacuum): 3.5 h on 16 vCPUs (Intel Xeon).", "Together these used 135 vCPU-hours.", "These runs were for 7 cuts of its faces together."]}}